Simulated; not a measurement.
{"formula": "MgMo2O7", "space_group": "P2_1", "property": "elastic stiffness", "method": {"name": "r²SCAN, from the stresses under small strains with the atoms relaxed, at 0 K", "program": "dft", "known_error": "In our tests of r²SCAN on semiconductors and insulators without moments, the bulk modulus was typically 6% from the measured one (167 crystals), and the shear modulus 4%, mostly too high (57)."}, "notes": ["The remaining notes are on the crystal's structure and ground state.", "In a wide-gap oxide of Ti, V, Nb, Ta, Mo or W, the gap in r²SCAN is typically 0 to 15% below the measured edge of absorption, by our tests."], "caution": "Some of these results are doubtful; see the notes after them.", "values": {"bulk_modulus_GPa": null, "shear_modulus_GPa": null, "young_modulus_GPa": null, "poisson_ratio": null, "elastically_stable": null, "elastic_constants_GPa": null, "density_g_per_cm3": 3.43}, "structure": {"cell": {"a": 6.824, "b": 6.564, "c": 7.281, "beta": 102.82}, "sites": [["Mg", "2a", 0.03, 0, 0.1012], ["Mo", "2a", 0.0915, 0.4927, 0.3444], ["Mo", "2a", 0.4431, 0.4013, 0.7664], ["O", "2a", 0.0199, 0.3087, 0.1625], ["O", "2a", 0.0788, 0.7163, 0.2144], ["O", "2a", 0.0777, 1.0094, 0.5148], ["O", "2a", 0.2562, 0.4794, 0.8806], ["O", "2a", 0.3286, 0.0278, 0.1458], ["O", "2a", 0.342, 0.454, 0.5043], ["O", "2a", 0.4769, 0.1467, 0.7914]], "relaxed_in": "r²SCAN", "starting_structure": "a calculated one from the Alexandria database"}, "ground_state": {"method": "r²SCAN", "program": "dft", "energy_above_hull_meV_per_atom": 100, "magnetic_order": "none"}, "notes_on_the_results": {"notes": ["A strain of about 1% moves atoms by up to 1.80 Å, and that cell ends about 9 meV per atom below the relaxed crystal. So the crystal is unstable, or only a small barrier keeps it from a lower structure, and there are no reliable elastic constants. Atoms of the site O7, counting that element's sites in the structure's order, move furthest, one of them roughly along c, under the strain ε₂ = +1%, ε₄ = −1.5%, ε₆ = −0.1% (x along a and y in the plane of a and b).", "A linear fit to the stresses all the same gives, in GPa, C₁₁ = 103, C₁₂ = 64.8, C₁₃ = 29.2, C₂₂ = −8.5, C₂₃ = 71.0, C₃₃ = 53.6, C₄₄ = −86.3, C₅₅ = 7.8, C₆₆ = −38.3, C₁₅ = −31.4, C₂₅ = 11.5, C₃₅ = −3.4, C₄₆ = 81.5 (atoms relaxed under strains of about 1%, x along a and y in the plane of a and b). By those the crystal would be mechanically unstable. These numbers may be far off, and don't count as results.", "That fit includes the lower structure's stress, so its numbers aren't this crystal's.", "The remaining notes are on the crystal's structure and ground state.", "The crystal's relaxation moved far from the starting structure.", "Another structure of this formula, a measured one (COD 2106441) in space group P2_1/c, lies 94 meV per atom below the crystal."]}, "run_times": {"this_property": ["r²SCAN relaxation in a fixed cell for the elastic constants, 8 runs (20 atoms, 60 k-points): from 28 s (5 steps) to 2.7 min (17 steps) on 16 vCPUs (AMD EPYC), summing to 11 min."]}}